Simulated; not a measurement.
{"formula": "YTe", "space_group": "Fm-3m", "property": "pair of antisites", "of": {"defect": "Te and Y on each other's sites", "charge": 0}, "method": {"name": "r²SCAN+rVV10 supercell, relaxed in a fixed cell", "program": "dft", "known_error": "It wasn't checked against measurement; in our tests larger cells changed it by up to 0.52 eV, and may change it by more where the two atoms aren't neighbours or leave their sites."}, "notes": ["Two nearby atoms of unlike elements, from among Te and Y, were exchanged in a supercell of 54 atoms that repeats every 13.0 Å, and all atoms were relaxed in the fixed cell.", "The values leave out spin–orbit coupling.", "The remaining notes are on the crystal's structure and ground state.", "A real form can lie above another if it is made at high pressure or temperature. DFT can also misrank two forms, as r²SCAN puts rutile above anatase, and hcp Co above bcc."], "caution": "Some of these results are doubtful; see the notes after them.", "values": {"energy_to_exchange_two_nearby_atoms_eV": 5.92}, "structure": {"cell": {"a": 6.138}, "sites": [["Y", "4a", 0, 0, 0], ["Te", "4b", 0.5, 0.5, 0.5]], "relaxed_in": "r²SCAN+rVV10", "starting_structure": "a measured one from the Crystallography Open Database"}, "ground_state": {"method": "r²SCAN+rVV10", "program": "dft", "energy_above_hull_meV_per_atom": 35, "magnetic_order": "none"}, "notes_on_the_results": {"notes": ["The cheapest pair that stays exchanged is Te–Y (5.32 Å), whose exchange takes 5.92 eV.", "The mean distance to the atoms that were nearest to each site goes from 3.07 to 3.20 Å with Y on Te's site (6 Y, which end at 2.93 to 3.37 Å) and from 3.07 to 3.50 Å with Te on Y's site (6 Te, which end at 3.22 to 3.86 Å). Those atoms are each site's nearest before the swap, and needn't be so afterwards. The distances that shorten by 0.4 Å or more, to under 3.6 Å, are 3 Te–Y from 4.34 to 2.99 Å and 3 Te–Y from 4.34 to 3.17 Å. In all, 4 Te and 2 Y move by 0.6 to 1.2 Å.", "The defect shifts the Fermi level of so small a cell, so the energy can lie 0.5 eV above a lone defect's.", "The final run's finer k-points lowered the swap's energy by 0.12 eV, which is included. One Te lies 7.5 Å away, about as far as the supercell reaches, yet its bond to one Y, which is 5.3 Å from the defect, goes from 3.07 to 2.95 Å. So the distortion may be that of the defect and its copies together, and a lone one's may differ. A learned potential (PET-OMat) gave DFT its first guess. It also pushed the atoms around this pair to look for other minima, and the lowest that it reached in that way led DFT to the form that counts. Also relaxed: Te–Y (5.32 Å) from its first guess, 0.16 eV higher. That comparison is only on the relaxation's coarser k-points. Te–Y (3.07 Å) doesn't count, since on relaxing one of the two atoms goes back to its own site.", "The remaining notes are on the crystal's structure and ground state.", "The crystal lies 35 meV per atom above another structure of this formula, one built by analogy with a form of ScTe, in space group P6_3/mmc."]}, "run_times": {"this_property": ["The learned potential PET-OMat, relaxations of a supercell with an antisite pair, 2 runs (54 atoms, 1 defect position): 29 to 50 s each on 16 vCPUs.", "r²SCAN+rVV10 relaxation in a fixed cell, 4 runs (54 atoms, 2×2×2 k-mesh): from 35 s (6 steps) to 2.3 min (9 steps) on 16 vCPUs (Intel Xeon), summing to 6.3 min.", "r²SCAN+rVV10 single point, 2 runs (2 atoms): 5 s (6×6×6 k-mesh) and 9 s (15×15×15 k-mesh) on 4 vCPUs (Intel Xeon).", "r²SCAN+rVV10 single point (54 atoms, 5×5×5 k-mesh): 5.3 min on 16 vCPUs (Intel Xeon).", "Together these used 3.5 vCPU-hours.", "Its runs, timed or not, include those on the perfect crystal."]}}